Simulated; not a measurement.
{"formula": "Cs2ReF7", "space_group": "C2/c", "property": "orbital make-up of the electronic states", "method": {"name": "r²SCAN, with Löwdin's projections of the states", "program": "our DFT code", "known_error": "In our tests on 61 crystals, our DFT code and VASP agreed within 0.05 eV on a centre and 1 point on a share nine times in ten, but another choice of orbitals often changes a share by 10 to 60% of itself, and typically moves a centre by 0.1 eV, or by 0.3 for an early metal's d and 0.7 for a metal's p."}, "notes": ["Our DFT code projects the states on free atoms' orbitals, made orthogonal by Löwdin's method, and our own script averages over energy, so counts and shares are approximate.", "A shell's centre is the mean energy of the middle 80% of its filled states, over all its element's atoms, and its marks are the means around their 10% and 90% points. Its count includes its share of the bonds, so a formally empty shell has one too.", "What a shell has below the lowest energy that is counted, as in the 2s bands of N, O and F, is left out, so its count can be short.", "Energies are from the valence-band top, and states are counted down to −12 eV, or −17 for Cs 5p. A shell may have gaps between its marks, so its centre is a mean and needn't be a level. Weight in a distant band can pull a mark far out, and the centre too.", "The shares of the highest filled and the lowest empty state are means over any states that are degenerate with them. Those within 0.3 eV can differ, since a flatter band nearby can outweigh that state.", "The rest of the states lies in shells that aren't named, such as most elements' outer s, or in no orbital, as between the atoms. Most metals' empty p shells aren't projected on, so their neighbours' counts and shares take in part of that weight.", "The empty d shell of Cs isn't projected on, so the other atoms' shares take in part of that weight.", "These states are calculated without spin–orbit coupling, which would split Cs 5p and Re 5d.", "The remaining notes are on the crystal's structure and ground state.", "With spin–orbit coupling a gap in r²SCAN is usually too narrow, so it needn't be nearer the real one than the gap without.", "The magnetic orders were compared without spin–orbit coupling, which is strong on Re, and can change which is lowest.", "r²SCAN can choose the wrong magnetic order, or give one to a crystal that really has none."], "caution": "The crystal's structure or ground state is in some doubt; see the notes after the results.", "values": {"filled_shells": {"Cs 5p": {"electrons_per_atom": 6.0, "centre_eV": -7.29, "lower_mark_eV": -7.8, "upper_mark_eV": -5.9}, "Re 5d": {"electrons_per_atom": 4.0, "centre_eV": -4.8, "lower_mark_eV": -7.4, "upper_mark_eV": 0.0}, "F 2p": {"electrons_per_atom": 5.6, "centre_eV": -4.67, "lower_mark_eV": -7.0, "upper_mark_eV": -3.1}}, "shares_within_0.3_eV_of_the_valence_band_top_percent": {"Re 5d": 62, "F 2p": 35, "the rest": 3}, "shares_within_0.3_eV_of_the_conduction_band_bottom_percent": {"Re 5d": 75, "F 2p": 22, "the rest": 3}, "shares_of_the_highest_filled_state_percent": {"Re 5d": 62, "F 2p": 36, "the rest": 3}, "shares_of_the_lowest_empty_state_percent": {"Re 5d": 75, "F 2p": 21, "the rest": 4}, "other_spins_edge_below_the_valence_band_top_eV": 2.53, "other_spins_edge_above_the_conduction_band_bottom_eV": 0.75, "top_and_bottom_have_opposite_spins": true}, "structure": {"cell": {"a": 15.267, "b": 6.479, "c": 10.421, "beta": 134.1}, "sites": [["Cs", "8f", 0.1686, 0.0463, 0.254], ["Re", "4e", 0, 0.529, 0.25], ["F", "4e", 0, 0.8299, 0.25], ["F", "8f", 0.0707, 0.2838, 0.4042], ["F", "8f", 0.0762, 0.3801, 0.9854], ["F", "8f", 0.1577, 0.4629, 0.8233]], "relaxed_in": "r²SCAN", "starting_structure": "a calculated one from the Alexandria database"}, "ground_state": {"method": "r²SCAN", "program": "our DFT code", "energy_above_hull_meV_per_atom": 10, "magnetic_order": "ferromagnetic", "kind_of_order_is_decided_in_this_method": false}, "notes_on_the_results": {"notes": ["The highest energy at which Cs 5p holds most of the states is −7.10 eV, with no empty range between that and the next filled states.", "The remaining notes are on the crystal's structure and ground state.", "The magnetic order is undecided, since the lowest states are too close to rank with confidence.", "Without a U, the gap in r²SCAN of a compound with moments on an open d shell can be several times too narrow."]}, "run_times": {"this_property": ["Our DFT code, r²SCAN single point with density of states (20 atoms, 5×5×5 k-mesh, 10×10×10 k-mesh for the density of states, spin-polarised): 2.2 min on 16 vCPUs (AMD EPYC)."]}}